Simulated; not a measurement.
{"formula": "Hf3Zn3N", "space_group": "Fd-3m", "property": "surface energy and work function", "of": {"face": "(1 0 0)", "terminations": ["half a plane of Hf, with Hf at 0.76 Å beneath it as cut", "half a plane of Hf, with Hf at 0.76 Å beneath it as cut"]}, "method": {"name": "r²SCAN on a slab", "program": "dft", "known_error": "In our r²SCAN tests, work functions were 0.2 eV too low on average and up to 0.7 (37 faces of 16 crystals), and five elements' mean surface energies within 21% of measurement; compounds' are untested."}, "notes": ["The surface stress is rough: in our test on one face of a metal, it went from 0.8 to 1.9 N/m with the mesh and the thickness.", "The cut leaves half of one plane on each side, and a face that ends in a whole plane can have very different values.", "The cut breaks 28.1 Hf–Zn (2.85 to 3.09 Å), 19.6 Hf–Hf (3.15 to 3.17 Å), 11.2 Zn–Zn (2.57 to 2.75 Å) and 5.6 Hf–N (2.24 Å) bonds per nm², for the two new faces together.", "The slab's two sides end in the same planes, but their atoms may lie differently, so its energy and stress are their means, and any pair of numbers has one for each.", "The slab is bare and stoichiometric. A learned potential (PET-OMat) chose its cut and starting positions, from which r²SCAN relaxed it, with its middle held. A reconstruction may have been missed, and no other thickness was tried.", "The values leave out spin–orbit coupling."], "structure": {"origin_choice": 2, "cell": {"a": 11.941}, "sites": [["Hf", "48f", 0.4385, 0.125, 0.125], ["Zn", "16c", 0, 0, 0], ["Zn", "32e", 0.2065, 0.2065, 0.2065], ["N", "16d", 0.5, 0.5, 0.5]], "relaxed_in": "r²SCAN", "starting_structure": "a calculated one from the Materials Project", "slab": {"atoms": 56, "thickness_A": 11.9, "surface_cell": {"a": 8.44, "b": 8.44, "gamma": 90.0}}}, "values": {"mean_surface_energy_J_per_m2": 2.22, "work_function_eV": [3.54, 3.44], "mean_tensile_surface_stress_averaged_over_directions_N_per_m": 1.0, "outer_atoms_move_out_from_slab_middle_A": [{"Hf": -0.12}, {"Hf": -0.19}]}, "ground_state": {"method": "r²SCAN", "program": "dft", "energy_above_hull_meV_per_atom": 0, "magnetic_order": "none"}, "notes_on_the_results": {"notes": ["Another cut of this face gives 2.11 J/m², as the mean of its two sides."]}, "run_times": {"this_property": ["The learned potential PET-OMat, first guess at the structure, which DFT may not use (28 atoms): 9 s on 4 vCPUs (Intel Xeon).", "The learned potential PET-OMat, screening and relaxations of candidate slabs, 3 runs (at most 112 atoms): from 47 s (1 face) to 2.5 min (6 faces) on 16 vCPUs (Intel Xeon), summing to 4.9 min.", "r²SCAN relaxation in a fixed cell (56 atoms, 25 k-points, cell with vacuum, 6 steps): 6 s on one H100 GPU.", "r²SCAN relaxation in a fixed cell, 3 runs (cell with vacuum): from 1.9 min (56 atoms, 25 k-points, 5 steps) to 5.4 min (84 atoms, 20 k-points, 6 steps) on 16 vCPUs (AMD EPYC), summing to 9.3 min.", "r²SCAN single point, 6 runs: from 99 s (56 atoms, 49 k-points, cell with vacuum) to 4.3 min (28 atoms, 560 k-points) on 16 vCPUs (AMD EPYC), summing to 15 min.", "r²SCAN single point (28 atoms, 539 k-points): 7.3 min on 4 vCPUs (Intel Xeon Platinum 8488C).", "r²SCAN relaxation in a fixed cell, 2 runs (cell with vacuum, 7 steps): 3.7 min (56 atoms, 25 k-points) and 4.1 min (84 atoms, 20 k-points) on 16 vCPUs (AMD EPYC).", "r²SCAN single point, 2 runs (cell with vacuum): 2.6 min (56 atoms, 49 k-points) and 3.2 min (84 atoms, 35 k-points) on 16 vCPUs (AMD EPYC).", "Together these used 12 vCPU-hours and 6 s of an H100.", "These runs were for 6 cuts of its faces together."]}}